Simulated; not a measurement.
{"material": "amorphous Si₇₆Al₁₆Sr₈ oxide", "family": "silicate glasses and oxynitrides", "design": {"base": "Si", "second": "Sr", "second_percent": 8, "third": "Al", "third_percent": 16, "fourth": null, "fourth_percent": 0, "nitrogen": 0}, "nominal_atomic_percent": {"Al": 5.63, "O": 64.79, "Si": 26.76, "Sr": 2.82}, "method": "One cell of this glass, which learned potentials quenched from the melt and DFT then relaxed. One cell's values scatter about the glass's. Springs kept the hot anions from pairing. So fast a quench leaves more disorder than a real glass has, and the composition may really crystallise or unmix. VASP then calculated the cells in r²SCAN+rVV10 at one k-point, without spin. A cell counts as relaxed if no force is over 0.15 eV/Å. A learned potential proposes how the ions follow a strain or a field, and directions in which it slides are pinned. That can leave one cell's modulus a fifth too high. The moduli are Voigt's averages, an upper bound. Neighbours are counted within 1.32 times the cation's usual distance to its three nearest anions, and their means are over the cations. The mean bond length averages each kind of bond's median. The formation energy is from the elements' crystals and molecules, whose runs had their own cutoff and k-meshes, with no correction. The electrons' responses are plain r²SCAN's. The spectrum is of independent electrons on a finer mesh, with the empty bands raised by HSE06's shift. Tauc's line is fitted where α is 30,000 to 200,000 per cm, and no gap is given where it ends well below the cells' lowest transitions. The index is at 633 nm, from ε∞ in a finite field, with that spectrum's dispersion.", "check_against_measurements": {"summary": "Against measurements on dense films and bulk glasses of oxides and oxynitrides, this method's mean error, and its root-mean-square error in a change, were: density 1% low and 5% (45 cases); Young's modulus 18% low and 21% (29 cases); index 1% high and 3% (34 cases); dielectric constant κ 3% low and 37% (76 cases); Tauc gap 13% low and 23% (31 cases, and 1 with no value). Over amorphous materials of all sorts, they were 1% high and 2% for 50 bond lengths, and 1% high and 13% for 53 coordination numbers. No formation energy or thermal conductivity was compared.", "properties": {"density": {"bar": "met", "least_change_taken_as_resolved": "12%"}, "Young's modulus": {"bar": "missed, with an error in a change of 21% (23% among films), against a bar of 11% and 64% for predicting no change", "least_change_taken_as_resolved": "26%"}, "refractive index": {"bar": "missed, with an error in a change of 4.1% among films, against a bar of 3.5% and 19% for predicting no change", "least_change_taken_as_resolved": "7%"}, "dielectric constant κ": {"bar": "missed, with an error in a change of 37% (45% among films), against a bar of 15% and 90% for predicting no change", "least_change_taken_as_resolved": "57%"}, "Tauc gap": {"bar": "missed, with an error in a change of 23%, against a bar of 9% and 39% for predicting no change", "least_change_taken_as_resolved": "26%"}, "mean bond length": {"bar": "missed, with an error in a change of 2.7% among films, against a bar of 2% and 22% for predicting no change", "least_change_taken_as_resolved": "4%"}, "mean coordination number": {"bar": "missed, with an error in a change of 13% (15% among films), against a bar of 10% and 69% for predicting no change", "least_change_taken_as_resolved": "17%"}}}, "atoms_in_the_cell": {"Al": 6, "O": 66, "Si": 27, "Sr": 3}, "density_g_per_cm3": 2.564, "youngs_modulus_gpa": 77.664, "mean_coordination": 4.306, "mean_bond_length_angstrom": 1.779, "formation_energy_ev_per_atom": -3.046, "bulk_modulus_gpa": 51.203, "shear_modulus_gpa": 31.136, "failures": [], "structure_from_the_learned_potential": {"cubic_cell_side_angstrom": 11.341, "positions_angstrom": {"Al": [[10.573, 9.745, 2.791], [9.406, 6.223, 7.994], [3.63, 11.161, 6.126], [5.219, 5.962, 5.864], [3.69, 6.506, 8.871], [6.282, 6.959, 8.126]], "O": [[7.14, 3.908, 3.265], [1.201, 5.952, 6.362], [6.577, 2.036, 8.208], [2.484, 3.891, 7.522], [5.998, 1.985, 10.876], [2.075, 10.839, 6.891], [11.028, 10.866, 8.014], [10.51, 6.938, 9.101], [0.618, 8.045, 10.969], [9.631, 10.297, 10.097], [11.21, 1.079, 10.184], [9.723, 10.324, 1.386], [4.646, 2.942, 3.553], [9.349, 7.04, 6.432], [9.032, 1.117, 8.709], [4.599, 7.144, 4.765], [4.857, 9.734, 9.778], [9.369, 8.8, 3.61], [2.383, 11.23, 2.469], [7.845, 10.919, 4.221], [4.134, 9.838, 5.11], [7.461, 9.817, 0.214], [4.737, 11.042, 7.502], [7.548, 8.524, 5.2], [9.384, 8.036, 11.312], [2.279, 2.388, 2.966], [6.821, 9.053, 2.663], [0.068, 3.68, 6.452], [5.507, 11.067, 1.397], [6.974, 10.872, 8.849], [0.569, 8.649, 7.096], [9.106, 4.497, 8.305], [7.796, 6.403, 8.966], [3.405, 1.365, 5.287], [2.206, 8.041, 5.203], [11.295, 2.241, 4.397], [7.782, 0.238, 6.516], [4.803, 6.033, 7.56], [3.174, 7.813, 10.415], [8.952, 1.544, 3.443], [6.891, 6.391, 6.41], [8.147, 6.212, 4.032], [0.008, 1.143, 2.118], [2.679, 7.517, 7.875], [1.821, 1.66, 0.495], [6.705, 1.911, 4.773], [9.34, 4.597, 2.06], [6.166, 8.654, 7.742], [9.233, 1.975, 5.897], [5.593, 4.336, 5.463], [4.17, 2.744, 9.236], [5.273, 8.463, 0.701], [10.761, 5.844, 0.197], [3.331, 8.722, 2.914], [1.548, 3.024, 9.748], [5.304, 7.07, 9.695], [10.897, 3.263, 0.269], [3.104, 5.14, 9.734], [2.437, 3.897, 5.005], [0.77, 9.094, 2.445], [1.713, 9.846, 9.353], [10.708, 10.974, 4.101], [8.58, 4.475, 10.923], [6.471, 4.229, 9.444], [2.473, 9.735, 0.509], [9.526, 4.235, 4.665]], "Si": [[3.188, 2.599, 4.303], [8.556, 4.732, 3.48], [6.014, 3.319, 4.35], [5.671, 10.047, 8.321], [10.221, 0.203, 9.282], [1.124, 10.042, 7.837], [8.037, 6.991, 5.457], [1.702, 7.487, 6.622], [9.059, 9.621, 0.115], [7.982, 4.791, 9.432], [7.581, 0.787, 8.035], [0.645, 2.316, 10.857], [3.65, 8.436, 4.522], [9.905, 4.537, 0.533], [10.527, 1.129, 3.517], [7.858, 9.356, 3.832], [2.237, 9.626, 2.161], [5.816, 2.736, 9.477], [8.072, 1.056, 5.033], [1.919, 8.847, 10.605], [2.849, 3.725, 9.076], [1.554, 4.355, 6.299], [10.62, 7.203, 10.672], [6.231, 9.655, 1.282], [4.753, 8.303, 10.553], [1.625, 1.255, 2.077], [10.34, 3.056, 5.418]], "Sr": [[4.019, 0.494, 10.952], [6.988, 1.6, 1.727], [9.765, 9.657, 6.133]]}}, "structure_relaxed_by_dft": {"cubic_cell_side_angstrom": 11.318, "positions_angstrom": {"Al": [[10.548, 9.705, 2.784], [9.406, 6.203, 7.958], [3.636, 11.155, 6.113], [5.209, 5.941, 5.853], [3.677, 6.501, 8.854], [6.274, 6.94, 8.11]], "O": [[7.132, 3.88, 3.26], [1.2, 5.956, 6.351], [6.555, 2.033, 8.167], [2.484, 3.888, 7.503], [6.007, 1.967, 10.835], [2.081, 10.833, 6.871], [11.005, 10.862, 7.996], [10.503, 6.916, 9.071], [0.601, 8.062, 10.944], [9.597, 10.27, 10.067], [11.186, 1.059, 10.189], [9.716, 10.289, 1.375], [4.633, 2.939, 3.535], [9.342, 7.025, 6.402], [9.005, 1.135, 8.716], [4.601, 7.132, 4.761], [4.846, 9.708, 9.761], [9.335, 8.767, 3.598], [2.38, 11.206, 2.483], [7.824, 10.89, 4.216], [4.15, 9.832, 5.103], [7.433, 9.804, 0.231], [4.731, 11.032, 7.497], [7.52, 8.501, 5.202], [9.34, 8.006, 11.271], [2.26, 2.395, 2.967], [6.774, 9.03, 2.674], [0.065, 3.688, 6.452], [5.472, 11.052, 1.393], [6.963, 10.853, 8.849], [0.562, 8.648, 7.084], [9.091, 4.481, 8.26], [7.795, 6.397, 8.94], [3.402, 1.378, 5.282], [2.21, 8.049, 5.193], [11.272, 2.217, 4.417], [7.784, 0.219, 6.511], [4.788, 6.022, 7.546], [3.159, 7.795, 10.387], [8.933, 1.531, 3.448], [6.882, 6.364, 6.403], [8.115, 6.197, 4.011], [0.006, 1.134, 2.118], [2.676, 7.525, 7.862], [1.83, 1.648, 0.495], [6.678, 1.891, 4.773], [9.32, 4.583, 2.048], [6.164, 8.635, 7.728], [9.194, 1.988, 5.898], [5.584, 4.316, 5.459], [4.16, 2.742, 9.225], [5.25, 8.434, 0.71], [10.756, 5.839, 0.197], [3.344, 8.706, 2.907], [1.542, 3.004, 9.718], [5.299, 7.047, 9.679], [10.896, 3.257, 0.28], [3.087, 5.139, 9.719], [2.432, 3.913, 4.99], [0.774, 9.066, 2.446], [1.717, 9.852, 9.335], [10.689, 10.931, 4.099], [8.585, 4.457, 10.881], [6.459, 4.227, 9.414], [2.481, 9.72, 0.511], [9.518, 4.234, 4.649]], "Si": [[3.179, 2.609, 4.294], [8.54, 4.719, 3.465], [5.999, 3.298, 4.342], [5.663, 10.027, 8.308], [10.195, 0.205, 9.268], [1.123, 10.041, 7.817], [8.019, 6.969, 5.441], [1.697, 7.491, 6.609], [9.03, 9.593, 0.11], [7.973, 4.78, 9.398], [7.567, 0.785, 8.022], [0.651, 2.302, 10.84], [3.661, 8.43, 4.514], [9.9, 4.529, 0.526], [10.509, 1.112, 3.521], [7.825, 9.329, 3.831], [2.24, 9.606, 2.163], [5.807, 2.733, 9.443], [8.056, 1.05, 5.024], [1.915, 8.843, 10.581], [2.839, 3.721, 9.059], [1.549, 4.359, 6.287], [10.598, 7.192, 10.643], [6.196, 9.636, 1.29], [4.739, 8.276, 10.538], [1.624, 1.252, 2.079], [10.316, 3.056, 5.423]], "Sr": [[4.012, 0.499, 10.904], [6.988, 1.583, 1.704], [9.735, 9.641, 6.13]]}}, "run_times": ["melt and quench on the learned potential PET-MAD-S 1.6 (with VASP's single points, to correct its pressure), 6 runs (97 to 102 atoms): 6,023 to 7,914 s each on 4 vCPUs (AMD EPYC).", "r²SCAN+rVV10 relaxation in VASP, 6 runs (97 to 102 atoms): 330 to 1,277 s each on 16 vCPUs (AMD EPYC).", "r²SCAN response to a field in VASP, 4 runs (100 to 102 atoms): 683 to 3,216 s each on 16 vCPUs (AMD EPYC, Intel Xeon).", "r²SCAN+rVV10 force constants in VASP, 4 runs (100 to 102 atoms): 609 to 1,008 s each on 16 vCPUs (AMD EPYC).", "r²SCAN+rVV10 elastic constants in VASP, 5 runs (100 to 102 atoms): 735 to 2,408 s each on 16 vCPUs (AMD EPYC, Intel Xeon).", "HSE06 levels in VASP, 4 runs (100 to 102 atoms): 169 to 214 s each on 16 vCPUs (AMD EPYC).", "r²SCAN optical spectrum in VASP, 4 runs (100 to 102 atoms): 402 to 1,119 s each on 16 vCPUs (AMD EPYC).", "r²SCAN response to a field in VASP (again, by damped steps, as the Born charges had missed their sum rule), 2 runs (102 atoms): 1,394 to 2,689 s each on 16 vCPUs (AMD EPYC, Intel Xeon).", "r²SCAN+rVV10 elastic constants in VASP, with no result: 1,082 s on 16 vCPUs (AMD EPYC)."]}